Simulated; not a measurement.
{"formula": "RbRhNpS3", "space_group": "P2_1/m", "property": "magnetic ground state among collinear orders", "method": {"name": "r²SCAN+rVV10", "program": "dft", "known_error": "On compounds of Ce, Yb and the actinides in our tests, it told rightly whether a magnet has a net moment or is an antiferromagnet in 29 of 41, and gave moments to 30 of 43 that have no magnetic order."}, "notes": ["The moments are spins alone, and a site's is that within a sphere whose radius is about 0.4 of its atom's shortest bond.", "A label such as S1 counts that element's sites, in the structure's order.", "The values with spin–orbit coupling rest on a further run, with no atom moved and the spins started along c. All the others leave it out. A small change in an actinide's spin doesn't show that the coupling matters little.", "A partly filled 5f shell has several states in r²SCAN, and a calculation can end in one that is up to 0.1 eV per atom above the lowest, with another gap and another ranking of the magnetic orders.", "The moments on neptunium are the spins alone, without the orbital moment, which opposes the spin and is usually as large or larger. The real moments on neptunium, and their order, may be quite different, or they may vanish.", "r²SCAN puts the filled 5f levels of neptunium too high and the empty ones too low, which can close a gap.", "r²SCAN+rVV10 can give a metal moments that are too large, or that the real one lacks, and can choose the wrong order."], "caution": "Some of these results are doubtful; see the notes after them.", "values": {"magnetic_order": "antiferromagnetic", "kind_of_order_is_decided_in_this_method": true, "net_moment_μB_per_formula_unit": 0.0, "site_moments_μB": {"Rh": [0.25, -0.25], "Np": [3.16, -3.16], "S1": [0.09, -0.09], "S2": [0.07, -0.07], "S3": [0.07, -0.07]}, "with_spin_orbit": {"sizes_of_spin_moments_μB": {"Rh": 0.24, "Np": 2.97}}, "without_it_on_the_same_k_points": {"sizes_of_spin_moments_μB": {"Rh": 0.27, "Np": 3.17}}, "list_of_orders": [{"order": "the ground state's order (spins opposed in none of the Np–Np pairs at 4.01 Å, none at 4.09 Å and all at 7.40 Å)", "energy_meV_per_magnetic_atom": -13.0}, {"order": "spins opposed in none of the Np–Np pairs at 4.01 Å, none at 4.09 Å and half at 7.40 Å", "energy_meV_per_magnetic_atom": -8.8}, {"order": "parallel spins", "energy_meV_per_magnetic_atom": 0}, {"order": "spins opposed in none of the Np–Np pairs at 4.01 Å, all at 4.09 Å and all at 7.40 Å", "energy_meV_per_magnetic_atom": 7.0}, {"order": "spins opposed in all of the Np–Np pairs at 4.01 Å, half at 4.09 Å and half at 7.40 Å", "energy_meV_per_magnetic_atom": 22}]}, "structure": {"cell": {"a": 8.873, "b": 4.013, "c": 9.242, "beta": 107.8}, "sites": [["Rb", "2e", 0.2, 0.25, 0.2413], ["Rh", "2e", 0.0814, 0.25, 0.5901], ["Np", "2e", 0.6783, 0.25, 0.155], ["S", "2e", 0.125, 0.25, 0.8609], ["S", "2e", 0.5395, 0.25, 0.8457], ["S", "2e", 0.8091, 0.25, 0.4586]], "relaxed_in": "r²SCAN+rVV10", "starting_structure": "a calculated one from the Alexandria database"}, "ground_state": {"method": "r²SCAN+rVV10", "program": "dft", "energy_above_hull_meV_per_atom": 93}, "notes_on_the_results": {"notes": ["By their coarse meshes of k-points, the list's energies can be several meV off.", "Spins are parallel out to 6.99 Å, and opposed in all of the Np–Np pairs at 7.41 Å and in none at 8.03 Å. The spins form (100) layers 3.0 to 5.4 Å apart, two up and two down.", "This is the lowest state found from nine collinear starts. The list's distances and energies, per Np, are from rougher runs with fewer k-points, on the structure relaxed from parallel spins. With the two compared states relaxed and with the full k-points, this state lies 11.1 meV per Np below parallel spins. The list leaves out further states, from −0.4 up."]}}